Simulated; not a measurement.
{"formula": "SrBiBS4", "space_group": "P2_1/m", "property": "refractive index and optical absorption", "method": {"name": "r²SCAN by independent particles, moved to HSE06's gap, without excitons, local fields, phonons or spin–orbit coupling", "program": "dft", "known_error": "In our tests on 54 crystals with direct gaps over 1.2 eV, it missed the refractive index measured below the gap by 3% on average, while Abbe numbers were about a quarter too high, and absorption near the edge was often only half the measured."}, "notes": ["Local fields, which are strong in a molecule or a molecular ion, would lower the index most along its bonds, and can halve the birefringence. If p, d or f levels of Bi form a band edge, spin–orbit coupling mixes them, which can brighten a weak or forbidden transition, though not one that parity forbids, and can shrink the spread between polarisations.", "The onsets share the error of HSE06's gap. In our tests on 56 compounds of Tl, Pb or Bi, HSE06 without spin–orbit coupling missed the measured gap by 0.5 eV on average, and was usually too wide.", "Coordinates of k are in the reciprocal axes of the conventional cell.", "The remaining notes are on the crystal's structure and ground state.", "Without spin–orbit coupling, the gap in r²SCAN of a compound of Pb, Bi or Po can be far wider than the real one, as it is in PbTe and Bi₂Te₃.", "With spin–orbit coupling a gap in r²SCAN is usually too narrow, so it needn't be nearer the real one than the gap without."], "caution": "Some of these results are doubtful; see the notes after them.", "values": {"refractive_index_at_long_wavelengths": 2.73, "electronic_permittivity": 7.43, "refractive_index_at_589_nm": 3.0, "refractive_index_at_589_nm_by_polarisation": {"nearly perpendicular to the ab plane": 2.9, "at 8° from a": 3.06, "along b": 3.06}, "birefringence_at_long_wavelengths": 0.084, "birefringence_at_589_nm": 0.16, "abbe_number": null, "onset_of_direct_absorption_at_1_per_μm_eV": 2.62, "onset_above_band_gap_eV": 0.19, "onset_of_direct_absorption_at_10_per_μm_eV": 2.98, "direct_absorption_at_589_nm_per_μm": 0, "efficiency_of_an_ideal_solar_cell_0.5_μm_thick_by_direct_absorption_percent": 9.4}, "structure": {"cell": {"a": 6.342, "b": 6.348, "c": 8.016, "beta": 107.9}, "sites": [["Sr", "2e", 0.2142, 0.25, 0.4311], ["Bi", "2e", 0.2631, 0.25, 0.9578], ["B", "2e", 0.7151, 0.25, 0.8028], ["S", "2e", 0.89, 0.25, 0.0527], ["S", "2e", 0.9069, 0.25, 0.6513], ["S", "4f", 0.4772, 0.5106, 0.2465]], "relaxed_in": "r²SCAN", "starting_structure": "a calculated one from the Alexandria database"}, "ground_state": {"method": "r²SCAN", "program": "dft", "energy_above_hull_meV_per_atom": 40, "magnetic_order": "none"}, "notes_on_the_results": {"notes": ["Every transition is moved up by 0.43 eV, which makes the least direct gap 2.58 eV, as in HSE06. The band gap in HSE06 is 2.42 eV, and without phonons nothing is absorbed between the two.", "The transition across r²SCAN's least direct gap, at the zone-boundary point k = (0.5, 0, −0.5), is weak: its Kane energy 2|p|²/m is 0.69 eV, as a mean over polarisations. The first transition at that point whose mean Kane energy is 1 eV or more lies 1.35 eV higher.", "Some polarisation reaches 1 per μm at 2.59 eV, and at 3.00 eV all of them do, a spread of 0.41 eV. The first polarisation lies along b and the last nearly perpendicular to the ab plane, 90° apart.", "Up to 10 eV, the mean ε₂, smoothed by 0.1 eV, has peaks of 8.3 at 3.6 eV and 11 at 4.7 eV.", "The mean index rises by 0.3335 from 656 to 486 nm, for an Abbe number of 6.0, which doesn't count, since the crystal absorbs at or near those wavelengths.", "Sunlight (AM1.5G) offers 7.2 mA/cm² above the band gap of 2.42 eV, of which a film 500 nm thick on a mirror, with no reflection at its front, absorbs 4.8 by direct transitions. With only the radiative loss of a perfect absorber with that gap, a film's efficiency would be 9.4%.", "Spin–orbit coupling, which is left out, narrows the least direct gap by 0.43 eV, and may move the onsets by as much. A solar cell's efficiency could be far from this one."]}, "run_times": {"this_property": ["HSE06 single point with band energies (14 atoms, 30 k-points, bands at 12 k-points): 18 s on 16 vCPUs (AMD EPYC).", "r²SCAN single point with independent-particle optics (14 atoms, 60 k-points, 120 bands, k·p interpolation between the k-points): 60 s on 4 vCPUs (AMD EPYC).", "r²SCAN single point with independent-particle optics (14 atoms, 60 k-points, 1 k-point for the optics, 34 empty bands): 18 s on 4 vCPUs (AMD EPYC).", "Together these used 10 vCPU-minutes."]}}